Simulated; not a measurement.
{"material": "amorphous Ge₂₁Sn₉Se₆₅Te₅", "family": "infrared chalcogenide glasses", "design": {"base": "Se", "second": "Ge", "second_percent": 21, "third": "Te", "third_percent": 5, "fourth": "Sn", "fourth_percent": 9}, "nominal_atomic_percent": {"Ge": 21.0, "Se": 65.0, "Sn": 9.0, "Te": 5.0}, "method": "One cell of this glass, which learned potentials quenched from the melt and DFT then relaxed. One cell's values scatter about the glass's. The melts were cooled under a load, which was chosen to bring six trial glasses near their measured densities. So fast a quench leaves more disorder than a real glass has, and the composition may really crystallise or unmix. VASP then calculated the cells in r²SCAN+rVV10 at one k-point, without spin. A cell counts as relaxed if no force is over 0.15 eV/Å. A learned potential proposes how the ions follow a strain or a field, and directions in which it slides are pinned. That can leave one cell's modulus a fifth too high. The moduli are Voigt's averages, an upper bound. Neighbours are counted within 0.4 Å of the sum of their covalent radii but not across four-membered rings, and their means are over the atoms. The mean bond length averages each kind of bond's median. The formation energy is from the elements' crystals and molecules, whose runs had their own cutoff and k-meshes, with no correction. The electrons' responses are plain r²SCAN's. The spectrum is of independent electrons on a finer mesh, with the empty bands raised by HSE06's shift. Tauc's line is fitted where α is 100,000 to 400,000 per cm. The index is at 1550 nm, from that spectrum alone. The index leaves out the defects' absorption, below the Tauc gap or under 0.25 eV in r²SCAN. A nearly gapless cell's index can be a fifth from the others'.", "check_against_measurements": {"summary": "Against measurements on chalcogenide films and glasses, this method's mean error, and its root-mean-square error in a change, were: density 3% low and 4% (32 cases, and 1 with no value); Young's modulus 14% low and 20% (32 cases); index 7% high and 11% (18 cases); dielectric constant κ 4% high and 24% (8 cases, and 2 with no value); Tauc gap 22% low and 29% (27 cases). Over amorphous materials of all sorts, they were 1% high and 2% for 50 bond lengths, and 1% high and 13% for 53 coordination numbers. Between like materials the Tauc gap did no better than predicting no change. There were too few cases to judge dielectric constant κ. No formation energy or thermal conductivity was compared.", "properties": {"density": {"bar": "met", "least_change_taken_as_resolved": "10%"}, "Young's modulus": {"bar": "missed, with an error in a change of 20%, against a bar of 13% and 44% for predicting no change", "least_change_taken_as_resolved": "22%"}, "refractive index": {"bar": "missed, with an error in a change of 11%, against a bar of 3.5% and 22% for predicting no change", "least_change_taken_as_resolved": "13%"}, "mean bond length": {"bar": "missed, with an error in a change of 2.7% among films, against a bar of 2% and 22% for predicting no change", "least_change_taken_as_resolved": "4%"}, "mean coordination number": {"bar": "missed, with an error in a change of 13% (15% among films), against a bar of 10% and 69% for predicting no change", "least_change_taken_as_resolved": "17%"}}, "failed": {"Tauc gap, between like materials": "an error in a change of 29%, against a bar of 9% and 24% for predicting no change"}}, "atoms_in_the_cell": {"Ge": 21, "Se": 65, "Sn": 9, "Te": 5}, "density_g_per_cm3": 4.441, "youngs_modulus_gpa": 16.788, "mean_coordination": 2.62, "mean_bond_length_angstrom": 2.456, "formation_energy_ev_per_atom": -0.187, "static_dielectric_constant": 11.693, "refractive_index": 2.72, "tauc_gap_ev": 1.255, "bulk_modulus_gpa": 12.162, "shear_modulus_gpa": 6.61, "electronic_dielectric_constant": 7.105, "hse06_gap_between_levels_at_gamma_ev": 1.249, "failures": [], "structure_from_the_learned_potential": {"cubic_cell_side_angstrom": 14.556, "positions_angstrom": {"Ge": [[7.913, 7.354, 13.776], [8.852, 8.423, 2.232], [7.289, 1.312, 1.373], [2.27, 8.871, 1.738], [6.648, 3.61, 7.917], [14.438, 12.461, 8.342], [6.944, 8.169, 5.079], [6.554, 4.819, 11.267], [7.996, 10.073, 11.469], [1.645, 13.873, 11.005], [12.521, 1.608, 3.802], [11.824, 10.622, 1.64], [1.551, 10.275, 10.897], [1.678, 1.453, 13.714], [13.633, 4.859, 4.457], [8.011, 12.618, 8.851], [1.389, 6.877, 10.61], [4.783, 0.064, 4.23], [12.416, 7.368, 8.924], [10.257, 13.902, 1.797], [4.174, 0.983, 1.334]], "Se": [[7.589, 5.491, 9.186], [5.334, 4.147, 6.05], [0.136, 1.61, 4.784], [12.62, 2.246, 9.944], [1.014, 4.624, 11.171], [8.928, 13.394, 3.649], [3.826, 2.078, 3.399], [13.869, 10.683, 0.467], [9.246, 11.953, 10.77], [13.939, 1.215, 13.301], [8.639, 7.038, 6.294], [11.057, 8.405, 1.39], [14.457, 8.632, 1.495], [9.246, 0.797, 0.185], [7.757, 2.787, 3.13], [0.265, 11.014, 6.493], [8.64, 3.353, 6.631], [7.001, 8.926, 9.647], [2.8, 1.251, 11.618], [12.55, 14.498, 2.127], [14.011, 11.126, 10.301], [11.906, 10.811, 4.002], [3.264, 10.793, 0.974], [9.074, 14.552, 8.09], [3.678, 6.77, 10.054], [11.817, 5.726, 7.284], [2.795, 11.99, 12.085], [3.212, 6.904, 0.837], [13.442, 6.067, 14.515], [5.97, 1.915, 9.345], [12.617, 6.822, 5.31], [6.019, 10.556, 12.679], [12.545, 3.93, 13.943], [5.999, 6.703, 12.593], [8.222, 9.875, 3.971], [2.099, 6.106, 6.7], [5.901, 13.922, 2.083], [10.354, 12.007, 0.408], [1.168, 5.438, 3.518], [5.704, 13.142, 9.209], [8.144, 3.419, 12.347], [5.667, 2.13, 14.41], [11.071, 1.296, 5.666], [2.591, 3.463, 14.546], [8.254, 11.287, 6.866], [14.119, 13.656, 12.173], [9.524, 8.739, 12.623], [3.028, 9.831, 9.095], [2.349, 14.249, 0.592], [12.616, 13.849, 8.496], [9.106, 5.575, 0.329], [8.696, 6.062, 2.613], [6.304, 0.109, 6.01], [14.017, 3.313, 6.27], [1.133, 8.479, 12.366], [7.051, 8.885, 0.778], [8.621, 1.777, 10.516], [2.3, 9.271, 4.143], [5.688, 6.774, 3.624], [5.31, 9.075, 6.533], [3.134, 13.02, 4.539], [12.145, 3.782, 2.936], [1.894, 13.716, 8.683], [11.38, 9.469, 8.504], [0.2, 7.753, 8.69]], "Sn": [[4.498, 10.929, 3.453], [3.779, 7.429, 5.235], [8.467, 1.113, 4.954], [11.061, 13.116, 6.45], [1.129, 5.362, 0.968], [13.076, 4.284, 11.458], [9.951, 3.896, 9.024], [4.871, 11.075, 10.436], [8.923, 9.04, 7.877]], "Te": [[11.427, 6.475, 11.118], [13.862, 12.393, 4.54], [4.24, 4.209, 10.215], [2.942, 3.697, 6.688], [10.987, 1.104, 11.531]]}}, "structure_relaxed_by_dft": {"cubic_cell_side_angstrom": 14.624, "positions_angstrom": {"Ge": [[7.792, 7.217, 14.031], [8.81, 8.376, 2.437], [7.329, 1.217, 1.388], [2.255, 8.952, 1.902], [6.642, 3.654, 8.022], [14.494, 12.629, 8.479], [6.929, 8.142, 5.294], [6.545, 4.913, 11.288], [7.872, 9.953, 11.674], [1.737, 14.013, 11.171], [12.566, 1.404, 3.723], [11.838, 10.518, 1.826], [1.546, 10.479, 11.02], [1.792, 1.688, 13.702], [13.611, 4.698, 4.185], [8.123, 12.43, 8.994], [1.521, 7.097, 10.468], [4.826, 0.095, 4.279], [12.841, 7.685, 8.415], [10.206, 13.766, 1.843], [4.213, 1.009, 1.343]], "Se": [[7.665, 5.584, 9.235], [5.395, 4.101, 6.068], [0.141, 1.452, 4.651], [12.696, 2.468, 9.873], [1.002, 4.845, 10.928], [8.888, 13.38, 3.731], [3.926, 2.14, 3.41], [13.86, 10.615, 0.578], [9.375, 11.656, 10.902], [14.122, 1.564, 13.213], [8.652, 6.965, 6.301], [11.054, 8.292, 1.648], [14.527, 8.591, 1.584], [9.216, 0.537, 0.168], [7.85, 2.703, 3.125], [0.468, 11.312, 6.558], [8.642, 3.317, 6.674], [6.681, 9.051, 9.85], [2.998, 1.307, 11.682], [12.523, 14.302, 2.094], [14.047, 11.31, 10.442], [11.998, 10.723, 4.177], [3.204, 10.922, 1.219], [9.096, 14.446, 8.204], [3.819, 6.969, 10.002], [12.249, 5.681, 7.183], [2.786, 12.113, 12.273], [3.259, 7.033, 0.968], [13.506, 6.208, 14.425], [6.054, 1.952, 9.484], [12.26, 6.491, 4.976], [6.042, 10.773, 12.96], [12.382, 4.286, 13.627], [5.856, 6.551, 12.859], [8.144, 9.882, 4.125], [2.054, 5.993, 6.771], [5.873, 13.945, 2.101], [10.266, 11.783, 0.576], [1.084, 5.442, 3.369], [5.891, 13.116, 9.464], [8.095, 3.49, 12.418], [5.739, 2.102, 14.482], [11.127, 1.236, 5.636], [2.736, 3.748, 14.359], [8.402, 11.021, 7.115], [14.225, 13.979, 12.27], [9.364, 8.413, 12.697], [2.996, 10.122, 9.196], [2.279, 14.541, 0.598], [12.612, 13.946, 8.54], [9.015, 5.493, 0.575], [8.654, 6.033, 2.875], [6.367, 0.036, 6.042], [14.093, 3.25, 6.052], [1.106, 8.55, 12.328], [7.039, 8.835, 0.929], [8.692, 1.934, 10.637], [2.216, 9.332, 4.329], [5.511, 6.886, 3.793], [5.282, 9.086, 6.758], [3.097, 13.216, 4.627], [12.326, 3.477, 2.583], [1.864, 13.914, 8.829], [11.841, 9.485, 7.387], [0.542, 8.155, 8.516]], "Sn": [[4.417, 10.994, 3.716], [3.698, 7.506, 5.474], [8.528, 1.077, 5.008], [10.957, 13.048, 6.619], [1.162, 5.492, 0.817], [13.111, 4.674, 11.188], [10.018, 4.025, 8.969], [5.04, 10.982, 10.572], [9.35, 8.779, 8.308]], "Te": [[11.652, 6.958, 10.616], [13.87, 12.457, 4.641], [4.29, 4.359, 10.08], [2.983, 3.596, 6.476], [11.16, 1.409, 11.601]]}}, "run_times": ["melt and quench on a learned NEP in LAMMPS, and an anneal on PET-MAD-S 1.6, 6 runs (100 atoms): 1,240 to 1,311 s each on 4 vCPUs (AMD EPYC).", "r²SCAN+rVV10 relaxation in VASP, 6 runs (100 atoms): 534 to 1,262 s each on 16 vCPUs (AMD EPYC).", "r²SCAN response to a field in VASP, 4 runs (100 atoms): 1,930 to 3,535 s each on 16 vCPUs (AMD EPYC).", "r²SCAN+rVV10 elastic constants in VASP, 6 runs (100 atoms): 931 to 1,303 s each on 16 vCPUs (AMD EPYC).", "HSE06 levels in VASP, 4 runs (100 atoms): 247 to 294 s each on 16 vCPUs (AMD EPYC).", "r²SCAN optical spectrum in VASP, 4 runs (100 atoms): 627 to 743 s each on 16 vCPUs (AMD EPYC).", "r²SCAN+rVV10 force constants in VASP, 3 runs (100 atoms): 628 to 682 s each on 16 vCPUs (AMD EPYC)."]}